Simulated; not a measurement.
{"formula": "Na3Ce2AgSe6", "space_group": "C2/m", "property": "refractive index and optical absorption", "method": {"name": "r²SCAN+rVV10 by independent particles, moved to HSE06's gap, without excitons, local fields, phonons or spin–orbit coupling", "program": "dft", "known_error": "In our tests on 54 crystals with direct gaps over 1.2 eV, it missed the refractive index measured below the gap by 3% on average, while Abbe numbers were about a quarter too high, and absorption near the edge was often only half the measured."}, "notes": ["r²SCAN+rVV10 misplaces the f levels of Ce, so the transitions from or to them are unreliable.", "The onsets share the error of HSE06's gap. In our three tests on gaps that end in an empty f level, HSE06 without spin–orbit coupling lay 0 to 1.1 eV above the measured optical gap.", "Coordinates of k are in the reciprocal axes of the conventional cell.", "The remaining notes are on the crystal's structure and ground state.", "r²SCAN leaves the 4f electron of trivalent Ce at the Fermi level, which can make an insulator a metal. A partly filled 4f shell has several states in r²SCAN, and a calculation can end in one that is up to 0.1 eV per atom above the lowest.", "r²SCAN+rVV10 puts Cu's and Ag's filled d levels too high, so such a compound's gap is typically 0.6 to 1.1 eV too narrow, and can close."], "caution": "Some of these results are doubtful; see the notes after them.", "values": {"refractive_index_at_long_wavelengths": 2.75, "electronic_permittivity": 7.62, "refractive_index_at_589_nm": 1.98, "refractive_index_at_589_nm_by_polarisation": {"along b": 1.51, "along a": 1.73, "perpendicular to the ab plane": 2.7}, "birefringence_at_long_wavelengths": 0.394, "birefringence_at_589_nm": 1.187, "abbe_number": null, "onset_of_direct_absorption_at_1_per_μm_eV": 1.61, "onset_above_band_gap_eV": 0.11, "onset_of_direct_absorption_at_10_per_μm_eV": 1.72, "direct_absorption_at_589_nm_per_μm": 21, "efficiency_of_an_ideal_solar_cell_0.5_μm_thick_by_direct_absorption_percent": 28.0}, "structure": {"cell": {"a": 7.162, "b": 12.384, "c": 7.244, "beta": 109.2}, "sites": [["Na", "2a", 0, 0, 0], ["Na", "4g", 0, 0.3386, 0], ["Ag", "2d", 0, 0.5, 0.5], ["Ce", "4h", 0, 0.1673, 0.5], ["Se", "4i", 0.236, 0, 0.7351], ["Se", "8j", 0.2497, 0.3291, 0.7352]], "relaxed_in": "r²SCAN+rVV10", "starting_structure": "a calculated one from the Alexandria database"}, "ground_state": {"method": "r²SCAN+rVV10", "program": "dft", "energy_above_hull_meV_per_atom": 25, "magnetic_order": "none"}, "notes_on_the_results": {"notes": ["Every transition is moved up by 0.77 eV, which makes the least direct gap 1.58 eV, as in HSE06. The band gap in HSE06 is 1.50 eV, and without phonons nothing is absorbed between the two.", "The transition across r²SCAN+rVV10's least direct gap, at the zone-boundary point k = (0, 1, 0), is forbidden or nearly so: its Kane energy 2|p|²/m is under 0.01 eV. The first transition at that point whose mean Kane energy is 1 eV or more lies 2.81 eV higher.", "The polarisations' onsets lie close together: their spread, from where one reaches 1 per μm to where all do, is 0.02 eV.", "Up to 9 eV, the mean ε₂, smoothed by 0.1 eV, has 5 peaks, of which the lowest in energy and the most prominent are 10 at 1.9 eV, 4.7 at 3.0 eV, 6.6 at 4.8 eV and 7.8 at 7.4 eV.", "Light of 589 nm lies above the direct gap, so the index there is the real part of a complex one, which we haven't tested and which can change fast with the wavelength. The mean index doesn't rise from 656 nm to 486, where it is 3.57 and 2.54, so it has no Abbe number.", "The mean indices, the absorption, its onsets and the efficiency are from n and k averaged over the three principal polarisations, whose permittivities are the eigenvalues of the complex tensor. The electronic permittivity is the mean of those eigenvalues in the static limit, and so needn't be the mean index squared. At 589 nm the three polarisations have indices of 1.51, 1.73 and 2.70, and coefficients 4πk/λ of 28, 31 and 4.6 per μm. Where the polarisations differ much, a real film or powder can be far from their mean, depending on its grains' size and orientation.", "Sunlight (AM1.5G) offers 28.8 mA/cm² above the band gap of 1.50 eV, of which a film 500 nm thick on a mirror, with no reflection at its front, absorbs 25.3 by direct transitions. With only the radiative loss of a perfect absorber with that gap, a film's efficiency would be 28.0%.", "Spin–orbit coupling, which is left out, narrows the band gap by 0.07 eV, and may move the onsets by as much.", "The remaining notes are on the crystal's structure and ground state.", "Its Ce comes out tetravalent, with no moment, which is doubtful in a compound without N, O, F or Cl: in our tests Ce was trivalent in all 30 such compounds that had a gap and a measured structure, though most of their formulas ask for that. So the real crystal, if it exists, may have moments on Ce, and then a narrower gap or none, whatever the method's usual error."]}, "run_times": {"this_property": ["HSE06 single point with band energies (12 atoms, 63 k-points, bands at 8 k-points): 6.4 min on 16 vCPUs (Intel Xeon).", "r²SCAN+rVV10 single point with independent-particle optics (12 atoms, 96 k-points, 48-point k-mesh for the optics, 163 bands, k·p interpolation between the k-points): 5.6 min on 4 vCPUs (Intel Xeon).", "r²SCAN+rVV10 single point with independent-particle optics (12 atoms, 96 k-points, 1 k-point for the optics, 43 empty bands): 92 s on 4 vCPUs (Intel Xeon).", "Together these used 2.2 vCPU-hours."]}}